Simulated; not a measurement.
{"formula": "Cu2NiBr8", "space_group": "P-1", "property": "band gap", "method": {"name": "HSE06, without phonons or spin–orbit coupling", "program": "dft", "known_error": "In our tests on 44 magnetic insulators of 3d metals, HSE06 missed the measured gap, mostly an edge of absorption, by 0.7 eV on average, and was usually too wide."}, "notes": ["Those differ slightly, which adds to the error of any difference between the runs, and can by itself fail a check.", "Whether the gap is direct is judged in the zone of the magnetic cell, which is twice as large as the crystal's primitive cell and folds its bands.", "The remaining notes are on the crystal's structure and ground state.", "r²SCAN binds monovalent Cu in halides too weakly against divalent Cu and the metal, by 0.3 to 0.5 eV for each Cu atom in our tests against measurement. So it makes the real CuCl, CuBr and CuI unstable, and halides with less Cu too stable.", "r²SCAN+U+rVV10 can choose the wrong magnetic order, or give one to a crystal that really has none."], "values": {"band_gap_eV": 1.68, "gap_type": "indirect", "least_direct_gap_eV": 1.74, "sizes_of_the_largest_moments_within_atomic_spheres_μB": {"Ni": 1.63, "Cu": 0.54, "Br": 0.14}}, "structure": {"cell": {"a": 6.289, "b": 7.111, "c": 7.179, "alpha": 82.61, "beta": 66.5, "gamma": 88.84}, "sites": [["Cu", "2i", 0.4378, 0.7747, 0.1171], ["Ni", "1a", 0, 0, 0], ["Br", "2i", 0.0405, 0.8259, 0.3175], ["Br", "2i", 0.175, 0.3111, 0.0492], ["Br", "2i", 0.3523, 0.582, 0.4541], ["Br", "2i", 0.4028, 0.8972, 0.7992]], "relaxed_in": "r²SCAN+U+rVV10 (U = 2.4 eV on Ni)", "starting_structure": "a calculated one from the Alexandria database"}, "ground_state": {"method": "r²SCAN+U+rVV10", "program": "dft", "energy_above_hull_meV_per_atom": 73, "band_gap_eV": 0.62, "magnetic_order": "antiferromagnetic"}, "notes_on_the_results": {"notes": ["The remaining notes are on the crystal's structure and ground state.", "The crystal's relaxation began in space group C2/m with 11 atoms in the primitive cell, and didn't keep that symmetry."]}, "run_times": {"this_property": ["HSE06 single point with band energies (22 atoms, 18 k-points, bands at 11 k-points, spin-polarised): 2.5 min on 32 vCPUs (Intel Xeon).", "PBEsol+U single point (22 atoms, 4 k-points, spin-polarised): 14 s on 4 vCPUs (Intel Xeon).", "PBEsol+U single point (22 atoms, 4 k-points, spin-polarised): 10 s on 16 vCPUs (Intel Xeon).", "PBEsol+U search for the lowest filling of the orbitals (22 atoms, 4 k-points, spin-polarised, light settings): 27 s on 4 vCPUs (Intel Xeon).", "HSE06 single point with band energies (22 atoms, 18 k-points, bands at 11 k-points, spin-polarised): 8.6 min on 32 vCPUs (Intel Xeon).", "Together these used 6.0 vCPU-hours."]}}